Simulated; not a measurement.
{"formula": "Hf3Sn", "space_group": "Pm-3m", "property": "electric field gradients and quadrupole couplings", "method": {"name": "r²SCAN", "program": "dft", "known_error": "In our tests on 74 crystals, 83 quadrupole couplings of various elements lay typically 10% from the measured ones, and within 25% four times in five, though small ones can be far off."}, "notes": ["The gradients are for atoms at rest. Vzz is the tensor's principal value of largest size. A coupling is the size of eQVzz/h, for the isotope's tabulated quadrupole moment Q (Stone, IAEA, INDC(NDS)-0833, 2021).", "Spin–orbit coupling is left out, which can move the gradients at and beside Hf and Sn. In our tests it moved some heavy elements' by next to nothing, and Bi's in Bi₂Se₃ by over half."], "values": {"sites": {"Hf": {"Vzz_1e21_V_per_m2": -25.7, "asymmetry": 0.0, "Vzz_axis": "along ⟨100⟩", "isotope": "177Hf", "quadrupole_coupling_size_MHz": 2094, "highest_NQR_line_MHz": 449}, "Sn": {"Vzz_1e21_V_per_m2": 0.0}}}, "structure": {"cell": {"a": 4.416}, "sites": [["Hf", "3c", 0, 0.5, 0.5], ["Sn", "1a", 0, 0, 0]], "relaxed_in": "r²SCAN", "starting_structure": "a calculated one from the Materials Project"}, "ground_state": {"method": "r²SCAN", "program": "dft", "energy_above_hull_meV_per_atom": 23, "magnetic_order": "none"}, "notes_on_the_results": {"notes": ["Among the atoms of Hf, Vzz lies along 3 different directions.", "The remaining notes are on the crystal's structure and ground state.", "Another structure of this formula, one from the Materials Project in space group I4/mmm, lies 8 meV per atom below the crystal."]}, "run_times": {"this_property": ["r²SCAN single point with electric field gradients, 2 runs (4 atoms): 17 s (4,394 k-points) and 31 s (11,664 k-points) on 4 vCPUs (AMD EPYC)."]}}